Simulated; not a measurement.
{"formula": "ZnAl2O4", "space_group": "Fd-3m", "property": "thermal expansion", "method": {"name": "the quasi-harmonic approximation to first order (Grüneisen's relation), by finite displacements in r²SCAN", "program": "The DFT code for the forces and stresses, with our own scripts for the phonons and their sums", "known_error": "In our test of r²SCAN on 31 insulators without moments, mostly simple and all bonded in three dimensions, the mean coefficient near 300 K was typically 9% from the measured one, and nine in ten were within 20%."}, "notes": ["The phonons are frozen waves at one special wavevector, in a supercell of 28 atoms, with the crystal pulled and pushed by up to 0.8%.", "The modes and the stiffness are kept as at 0 K, so above 300 K a real crystal's coefficient usually rises further than these do.", "The full quasi-harmonic approximation, which lets the crystal soften as it swells and here, as a simplification, takes each frequency as a straight line in the strain, tends to overshoot in insulators.", "In our test, a finer set of wavevectors typically moved the Grüneisen parameter of a group of modes by under 0.1, but by up to 0.4, and its mean frequency by up to 6%.", "The listed modes are at the volume of 0 K, and their Grüneisen parameters are for pressure from all sides. A single mode's is less sure than a group's, above all at a low frequency.", "Left out are defects, melting and other changes of phase, and any anharmonicity beyond the modes' shift with strain.", "A mean coefficient is over the directions, and at one temperature unless a range is named. The bulk moduli are Reuss's bound. Those at 0 and 300 K are the static lattice's at those temperatures' volumes, so they have only the softening that comes from swelling. The modes are grouped by frequency, and their Grüneisen parameters are weighted by heat capacity. Those, the thermal pressures and any compliances are at the volume of 0 K with zero-point motion, and the mean coefficient is the thermal pressure over three times the modulus there.", "The remaining notes are on the crystal's structure and ground state.", "The gap in r²SCAN is typically 20 to 30% too narrow, by our tests."], "values": {"mean_linear_expansion_at_300_K_1e-6_per_K": 5.7, "mean_linear_expansion_by_temperature_1e-6_per_K": {"100 K": 1.0, "200 K": 3.8, "300 K": 5.7, "400 K": 6.8, "500 K": 7.4, "700 K": 8.0, "1000 K": 8.4, "1300 K": 8.5}, "mean_linear_expansion_from_300_to_1000_K_1e-6_per_K": 7.7, "fully_quasi_harmonic_expansion_at_300_K_1e-6_per_K": 5.8, "mean_gruneisen_parameter_at_300_K": 1.2, "mean_frequency_by_third_of_the_modes_cm-1": {"lowest": 250, "middle": 455, "highest": 648}, "gruneisen_parameter_by_third_of_the_modes": {"lowest": 0.9, "middle": 1.4, "highest": 1.3}, "part_of_mean_expansion_by_third_of_the_modes_1e-6_per_K": {"lowest": 2.0, "middle": 2.3, "highest": 1.5}, "thermal_pressure_at_300_K_MPa_per_K": 3.5, "zero_point_swelling_percent_of_volume": 0.89, "volume_at_300_K_Å3_per_atom": 9.52, "density_at_300_K_g_per_cm3": 4.57, "static_bulk_modulus_GPa": 213, "bulk_modulus_at_0_K_GPa": 206, "bulk_modulus_at_300_K_GPa": 205, "heat_capacity_at_constant_pressure_at_300_K_J_per_K_mol_atoms": 17.1, "specific_heat_at_300_K_J_per_g_K": 0.651, "calculated_wavevectors": [{"at": "X", "modes_as_cm-1_and_gruneisen_parameter": [[155, 0.5], [155, 0.5], [163, 0.1], [163, 0.1], [193, 1.38], [193, 1.38], [229, 0.94], [229, 0.94], [316, 1.25], [316, 1.25], [337, 1.41], [337, 1.41], [357, 1.21], [357, 1.21], [382, 0.69], [382, 0.69], [400, 1.49], [400, 1.49], [431, 1.94], [431, 1.94], [444, 1.64], [444, 1.64], [493, 1.95], [493, 1.95], [500, 1.38], [500, 1.38], [535, 0.99], [535, 0.99], [544, 1.25], [544, 1.25], [611, 1.64], [611, 1.64], [611, 1.69], [611, 1.69], [636, 0.89], [636, 0.89], [654, 1.34], [654, 1.34], [711, 1.23], [711, 1.23], [767, 1.12], [767, 1.12]]}]}, "measured": ["The measured bulk modulus is 211 GPa, on a dense polycrystal (Kim et al., Journal of the Ceramic Society of Japan, 2014).", "Measured: Grüneisen parameter 1.39 (spinel, powder, X-ray diffraction).", "Measured: bulk modulus 202 GPa (normal spinel, powder).", "Measured: bulk modulus 201.7 GPa (normal spinel, high-pressure powder X-ray diffraction).", "Measured: density 4.5 g/cm³.", "Measured: density 4.58 g/cm³ (293 K).", "Measured: density 4.62 g/cm³ (gahnite, 298 K, specific gravity).", "Measured: heat capacity 17.7 J/(K·mol of atoms) (spinel).", "Measured: heat capacity 124 J/(mol K), or 17.7 J/(K·mol of atoms) (spinel).", "Measured: heat capacity 119.36 J/(mol K) (298 K).", "Measured: linear thermal expansion coefficient 8.72 10⁻⁶/K (298 to 1273 K).", "Measured: linear thermal expansion coefficient 8.72 10⁻⁶/K (spinel).", "Measured: volume 9.44 Å³/atom (diffraction).", "Measured: volume 9.46 Å³/atom (diffraction)."], "structure": {"origin_choice": 2, "cell": {"a": 8.079}, "sites": [["Zn", "8a", 0.125, 0.125, 0.125], ["Al", "16d", 0.5, 0.5, 0.5], ["O", "32e", 0.2641, 0.2641, 0.2641]], "relaxed_in": "r²SCAN", "starting_structure": "a measured one from the Crystallography Open Database"}, "ground_state": {"method": "r²SCAN", "program": "dft", "energy_above_hull_meV_per_atom": 0, "magnetic_order": "none"}, "notes_on_the_results": {"notes": ["The wavevectors were chosen by the learned potentials PET-OMAD and PET-MAD, which give 6.1 and 6.4 × 10⁻⁶/K for the mean coefficient, on structures that the potentials relaxed and DFT didn't. In our tests such a set typically missed a denser one's mean coefficient by 1%, and one time in ten by 4%.", "No mode at these wavevectors has a negative Grüneisen parameter.", "In DFT the crystal has no imaginary mode at the wavevectors that were calculated for these numbers, near the volume that zero-point motion gives it. It is stable throughout the zone in the learned potentials PET-OMAD, PET-MAD and PET-OMat, on structures that the potentials relaxed and DFT didn't.", "A separate calculation of its harmonic spectrum, by frozen waves, found no imaginary mode at its own wavevectors."]}, "run_times": {"this_property": ["The learned potential PET-OMAD, relaxation, and quasi-harmonic phonons in supercells (14-atom unit cell): 80 s on 4 vCPUs (AMD EPYC).", "The learned potential PET-MAD, relaxation, and quasi-harmonic phonons in supercells (14-atom unit cell): 82 s on 4 vCPUs (AMD EPYC).", "The learned potential PET-OMat, relaxation, and quasi-harmonic phonons in supercells (14-atom unit cell): 79 s on 4 vCPUs (AMD EPYC).", "r²SCAN single point, 16 runs: from 6 s (14 atoms, 6×6×6 k-mesh) to 34 s (28 atoms, 36 k-points) on 4 vCPUs (AMD EPYC), summing to 5.0 min.", "Together these used 36 vCPU-minutes."]}}